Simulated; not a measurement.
{"formula": "MgTa2O6", "space_group": "P4_2/mnm", "property": "elastic stiffness", "method": {"name": "r²SCAN, from the stresses under strains of about 1% with the atoms relaxed, at 0 K", "program": "dft", "known_error": "In our tests of r²SCAN on semiconductors and insulators without moments, the bulk modulus was typically 6% from the measured one (167 crystals), and the shear modulus 4%, mostly too high (57)."}, "notes": ["The constants are the independent ones, in Voigt's notation, with x along a and y in the plane of a and b.", "The first three moduli are a polycrystal's, as Hill's means of Reuss's and Voigt's bounds, and they give the sound speeds and the Debye temperature. The hydrostatic bulk modulus is a single crystal's, in the limit of zero pressure. The minimum conductivity is Cahill's estimate of what vibrations alone would carry in the same solid fully disordered, at high temperature, and isn't the crystal's.", "An elastically stable crystal can still have unstable vibrations.", "The values leave out spin–orbit coupling.", "The remaining notes are on the crystal's structure and ground state.", "A real form can lie above another if it is made at high pressure or temperature. DFT can also misrank two forms, as r²SCAN puts rutile above anatase, and hcp Co above bcc.", "In a wide-gap oxide of Ti, V, Nb, Ta, Mo or W, the gap in r²SCAN is typically 0 to 15% below the measured edge of absorption, by our tests."], "structure": {"cell": {"a": 4.724, "c": 9.191}, "sites": [["Mg", "2a", 0, 0, 0], ["Ta", "4e", 0, 0, 0.3322], ["O", "4f", 0.3106, 0.3106, 0], ["O", "8j", 0.2977, 0.2977, 0.3244]], "relaxed_in": "r²SCAN", "starting_structure": "a measured one from the Crystallography Open Database"}, "values": {"bulk_modulus_GPa": 194, "shear_modulus_GPa": 102, "young_modulus_GPa": 259, "poisson_ratio": 0.28, "elastically_stable": true, "elastic_constants_GPa": {"C11": 262, "C12": 166, "C13": 124, "C33": 416, "C44": 94.3, "C66": 197}, "density_g_per_cm3": 7.81, "hydrostatic_bulk_modulus_GPa": 193, "bulk_modulus_bounds_GPa": [193, 196], "shear_modulus_bounds_GPa": [90.8, 112], "universal_anisotropy_index": 1.2, "bulk_over_shear_modulus": 1.92, "young_moduli_along_x_y_z_GPa": [152, 152, 344], "linear_compressibilities_along_x_y_z_per_TPa": [1.99, 1.99, 1.22], "longitudinal_sound_speed_km_per_s": 6.5, "transverse_sound_speed_km_per_s": 3.61, "mean_sound_speed_km_per_s": 4.02, "debye_temperature_K": 531, "minimum_lattice_thermal_conductivity_W_per_m_K": 1.5}, "measured": ["The measured bulk modulus is 205.8 ± 8.4 GPa, at room temperature, by x-ray diffraction under pressure (Jia et al., AIP Advances, 2020).", "Crystals usually soften as they warm, so a modulus that is measured at room temperature tends to lie below the true one at 0 K."], "ground_state": {"method": "r²SCAN", "program": "dft", "energy_above_hull_meV_per_atom": 6, "magnetic_order": "none"}, "notes_on_the_results": {"notes": ["The remaining notes are on the crystal's structure and ground state.", "The crystal lies 6 meV per atom above another structure of this formula, one built by analogy with a form of CdTa₂O₆, in space group Pbcn."]}, "run_times": {"this_property": ["r²SCAN relaxation in a fixed cell for the elastic constants, 5 runs (18 atoms, 100 k-points): from 9 s (3 steps) to 47 s (8 steps) on 16 vCPUs, summing to 2.6 min."]}}